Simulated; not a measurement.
{"formula": "YMg2Pd9", "space_group": "P4/mmm", "property": "orbital make-up of the electronic states", "method": {"name": "r²SCAN, with Löwdin's projections of the states", "program": "our DFT code", "known_error": "In our tests on 61 crystals, our DFT code and VASP agreed within 0.05 eV on a centre and 1 point on a share nine times in ten, but another choice of orbitals often changes a share by 10 to 60% of itself, and typically moves a centre by 0.1 eV, or by 0.3 for an early metal's d and 0.7 for a metal's p."}, "notes": ["Our DFT code projects the states on free atoms' orbitals, made orthogonal by Löwdin's method, and our own script averages over energy, so counts and shares are approximate.", "A shell's centre is the mean energy of the middle 80% of its filled states, over all its element's atoms, and its marks are the means around their 10% and 90% points. Its count includes its share of the bonds, so a formally empty shell has one too.", "Energies are from the Fermi level, and states are counted down to −12 eV, or −17 for Y 4d. A shell may have gaps between its marks, so its centre is a mean and needn't be a level. Weight in a distant band can pull a mark far out, and the centre too.", "Densities of states are of both spins, and are converged to about 5%, except beside narrow peaks and in dips. Those at the Fermi level are averaged over about 0.1 eV, so beside a steep edge they take in its tail.", "The rest of the states lies in shells that aren't named, such as most elements' outer s, or in no orbital, as between the atoms. Most metals' empty p shells aren't projected on, so their neighbours' counts and shares take in part of that weight.", "The d shell of Y is wide enough to take in part of the neighbours' states, so its weight in the filled states and at the Fermi level can be too high."], "values": {"filled_shells": {"Y 4d": {"electrons_per_atom": 2.0, "centre_eV": -2.86, "lower_mark_eV": -4.5, "upper_mark_eV": -0.7}, "Pd 4d": {"electrons_per_atom": 9.4, "centre_eV": -2.55, "lower_mark_eV": -4.2, "upper_mark_eV": -0.8}}, "states_at_the_fermi_level_per_eV_per_atom": 0.92, "mean_states_per_eV_per_atom_in_ranges_from_the_fermi_level": {"−1.5 to 0 eV": 1.26, "−0.3 to 0 eV": 1.03, "0 to 0.3 eV": 0.6, "0 to 1.5 eV": 0.26}, "shares_at_the_fermi_level_percent": {"Pd 4d": 73, "Y 4d": 5, "the rest": 21}, "states_at_the_fermi_level_per_eV_per_atom_of_its_element": {"Y 4d": 0.58, "Pd 4d": 0.9}}, "structure": {"cell": {"a": 4.023, "c": 11.781}, "sites": [["Y", "1a", 0, 0, 0], ["Mg", "2g", 0, 0, 0.3396], ["Pd", "1c", 0.5, 0.5, 0], ["Pd", "2e", 0, 0.5, 0.5], ["Pd", "2h", 0.5, 0.5, 0.3382], ["Pd", "4i", 0, 0.5, 0.1773]], "relaxed_in": "r²SCAN", "starting_structure": "a calculated one from the Alexandria database"}, "ground_state": {"method": "r²SCAN", "program": "our DFT code", "energy_above_hull_meV_per_atom": 18, "magnetic_order": "none"}, "notes_on_the_results": {"notes": ["Within 1.5 eV of the Fermi level the density of states, per eV and atom and averaged over about 0.1 eV, is highest (2.35) at the lower end of that range. Within 1.5 eV of the Fermi level it is lowest (0.12) at the upper end of that range."]}, "run_times": {"this_property": ["Our DFT code, r²SCAN single point with density of states (12 atoms, 243 k-points, 1,536-point k-mesh for the density of states): 21 s on 16 vCPUs (AMD EPYC)."]}}